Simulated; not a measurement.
{"series": "dissociative adsorption, as the cover of the other sites changes (reaction: SiH₂Cl₂(g) → SiHCl₂* + H*; crystal: Ge; face: (001)-2×1; at the two atoms of one dimer (bare Ge and bare Ge))", "what_changes": "the cover of the other sites", "about": "These values are gathered from the members' own records, and the series may have further members that aren't given here. A pair of members is compared in the methods that have both. The methods disagree on it if two put it in opposite orders, each by more than any stated margin, and it's otherwise too close to tell if one is within that margin. Signs are counted likewise. A percentage is null where the mean size is within the margin. Agreement between methods doesn't show that they're right.", "quantities": [{"quantity": "the barrier from the lowest earlier minimum on the surface to the saddle, in eV", "methods_and_checks": [{"for": ["Cl", "H"], "about": "Plane-wave PAW DFT on slabs in the DFT code, with no zero-point terms. A learned potential proposed the structures, r²SCAN+rVV10 converged them, and any other method is a single point on those. This sort of step missed our check against measurements. Against 3 measured activation energies of hydrides' and HCl's sticking on Si(001) and Ge(001), with zero-point terms added and the lowest of our mechanisms for each, r²SCAN+rVV10 was off by 0.33 eV on average (98% of their mean size), and too low in each. On the same structures the error was 0.26 eV (77%) in HSE06-D3(BJ), 0.21 eV (62%) in rev-vdW-DF2, 0.19 eV (57%) in RPBE. An apparent activation energy of sticking is only a rough measure of the saddle's energy from the gas. RPBE has no dispersion term, so can put a state that dispersion binds, as it does a large adsorbed molecule, far too high. The methods' agreement is therefore also counted without it. A value “on a cluster” is a hybrid's on the slab, corrected to the named method on a cluster that is cut from it, and so isn't independent of that hybrid's."}, {"for": ["none"], "about": "Plane-wave PAW DFT on slabs in the DFT code, with no zero-point terms. A learned potential proposed the structures, r²SCAN+rVV10 converged them, and any other method is a single point on those. This sort of step missed our check against measurements. Against 3 measured activation energies of hydrides' and HCl's sticking on Si(001) and Ge(001), with zero-point terms added and the lowest of our mechanisms for each, r²SCAN+rVV10 was off by 0.33 eV on average (98% of their mean size), and too low in each. On the same structures the error was 0.26 eV (77%) in HSE06-D3(BJ), 0.21 eV (62%) in rev-vdW-DF2, 0.19 eV (57%) in RPBE. An apparent activation energy of sticking is only a rough measure of the saddle's energy from the gas. RPBE has no dispersion term, so can put a state that dispersion binds, as it does a large adsorbed molecule, far too high. The methods' agreement is therefore also counted without it."}], "members": [{"member": "Cl", "r²SCAN+rVV10": 0.79, "HSE06-D3(BJ)": 0.86, "rev-vdW-DF2": 0.94, "RPBE": 0.86, "ωB97M-V on a cluster": 1.11}, {"member": "H", "r²SCAN+rVV10": 0.46, "HSE06-D3(BJ)": 0.55, "rev-vdW-DF2": 0.61, "RPBE": 0.52, "ωB97M-V on a cluster": 0.75}, {"member": "none", "r²SCAN+rVV10": 0.49, "HSE06-D3(BJ)": 0.58, "rev-vdW-DF2": 0.61, "RPBE": 0.58}], "agreement": {"margin": 0.03, "all methods but RPBE and ωB97M-V on a cluster": {"on_each_member's_sign": {"agree": 3, "disagree": 0}, "on_each_pair's_order": {"agree": 2, "disagree": 0, "too_close_to_tell": 1}}, "all methods": {"on_each_member's_sign": {"agree": 3, "disagree": 0}, "on_each_pair's_order": {"agree": 2, "disagree": 0, "too_close_to_tell": 1}}, "HSE06-D3(BJ) against r²SCAN+rVV10": {"on_each_member's_sign": {"agree": 3, "disagree": 0}, "on_each_pair's_order": {"agree": 2, "disagree": 0, "too_close_to_tell": 1}, "mean_difference": 0.0833, "mean_absolute_difference_as_percent_of_the_mean_size": 14.4, "mean_absolute_difference_in_changes_between_members_as_percent_of_their_mean_size": 6.1}, "rev-vdW-DF2 against r²SCAN+rVV10": {"on_each_member's_sign": {"agree": 3, "disagree": 0}, "on_each_pair's_order": {"agree": 2, "disagree": 0, "too_close_to_tell": 1}, "mean_difference": 0.14, "mean_absolute_difference_as_percent_of_the_mean_size": 24.1, "mean_absolute_difference_in_changes_between_members_as_percent_of_their_mean_size": 9.1}, "RPBE against r²SCAN+rVV10": {"on_each_member's_sign": {"agree": 3, "disagree": 0}, "on_each_pair's_order": {"agree": 2, "disagree": 0, "too_close_to_tell": 1}, "mean_difference": 0.0733, "mean_absolute_difference_as_percent_of_the_mean_size": 12.6, "mean_absolute_difference_in_changes_between_members_as_percent_of_their_mean_size": 9.1}, "ωB97M-V on a cluster against r²SCAN+rVV10": {"on_each_member's_sign": {"agree": 2, "disagree": 0}, "on_each_pair's_order": {"agree": 1, "disagree": 0}, "mean_difference": 0.305, "mean_absolute_difference_as_percent_of_the_mean_size": 48.8, "mean_absolute_difference_in_changes_between_members_as_percent_of_their_mean_size": 9.1}}}, {"quantity": "the largest rise on the whole way from the reactants to the products, any desorption included, in eV", "methods_and_checks": [{"for": ["Cl", "H"], "about": "Plane-wave PAW DFT on slabs in the DFT code, with no zero-point terms. A learned potential proposed the structures, r²SCAN+rVV10 converged them, and any other method is a single point on those. This sort of step missed our check against measurements. Against 3 measured activation energies of hydrides' and HCl's sticking on Si(001) and Ge(001), with zero-point terms added and the lowest of our mechanisms for each, r²SCAN+rVV10 was off by 0.33 eV on average (98% of their mean size), and too low in each. On the same structures the error was 0.26 eV (77%) in HSE06-D3(BJ), 0.21 eV (62%) in rev-vdW-DF2, 0.19 eV (57%) in RPBE. An apparent activation energy of sticking is only a rough measure of the saddle's energy from the gas. RPBE has no dispersion term, so can put a state that dispersion binds, as it does a large adsorbed molecule, far too high. The methods' agreement is therefore also counted without it. A value “on a cluster” is a hybrid's on the slab, corrected to the named method on a cluster that is cut from it, and so isn't independent of that hybrid's."}, {"for": ["none"], "about": "Plane-wave PAW DFT on slabs in the DFT code, with no zero-point terms. A learned potential proposed the structures, r²SCAN+rVV10 converged them, and any other method is a single point on those. This sort of step missed our check against measurements. Against 3 measured activation energies of hydrides' and HCl's sticking on Si(001) and Ge(001), with zero-point terms added and the lowest of our mechanisms for each, r²SCAN+rVV10 was off by 0.33 eV on average (98% of their mean size), and too low in each. On the same structures the error was 0.26 eV (77%) in HSE06-D3(BJ), 0.21 eV (62%) in rev-vdW-DF2, 0.19 eV (57%) in RPBE. An apparent activation energy of sticking is only a rough measure of the saddle's energy from the gas. RPBE has no dispersion term, so can put a state that dispersion binds, as it does a large adsorbed molecule, far too high. The methods' agreement is therefore also counted without it."}], "members": [{"member": "Cl", "r²SCAN+rVV10": 0.79, "HSE06-D3(BJ)": 0.86, "rev-vdW-DF2": 0.94, "RPBE": 0.91, "ωB97M-V on a cluster": 1.11}, {"member": "H", "r²SCAN+rVV10": 0.46, "HSE06-D3(BJ)": 0.55, "rev-vdW-DF2": 0.61, "RPBE": 0.73, "ωB97M-V on a cluster": 0.75}, {"member": "none", "r²SCAN+rVV10": 0.49, "HSE06-D3(BJ)": 0.58, "rev-vdW-DF2": 0.61, "RPBE": 0.73}], "agreement": {"margin": 0.03, "all methods but RPBE and ωB97M-V on a cluster": {"on_each_member's_sign": {"agree": 3, "disagree": 0}, "on_each_pair's_order": {"agree": 2, "disagree": 0, "too_close_to_tell": 1}}, "all methods": {"on_each_member's_sign": {"agree": 3, "disagree": 0}, "on_each_pair's_order": {"agree": 2, "disagree": 0, "too_close_to_tell": 1}}, "HSE06-D3(BJ) against r²SCAN+rVV10": {"on_each_member's_sign": {"agree": 3, "disagree": 0}, "on_each_pair's_order": {"agree": 2, "disagree": 0, "too_close_to_tell": 1}, "mean_difference": 0.0833, "mean_absolute_difference_as_percent_of_the_mean_size": 14.4, "mean_absolute_difference_in_changes_between_members_as_percent_of_their_mean_size": 6.1}, "rev-vdW-DF2 against r²SCAN+rVV10": {"on_each_member's_sign": {"agree": 3, "disagree": 0}, "on_each_pair's_order": {"agree": 2, "disagree": 0, "too_close_to_tell": 1}, "mean_difference": 0.14, "mean_absolute_difference_as_percent_of_the_mean_size": 24.1, "mean_absolute_difference_in_changes_between_members_as_percent_of_their_mean_size": 9.1}, "RPBE against r²SCAN+rVV10": {"on_each_member's_sign": {"agree": 3, "disagree": 0}, "on_each_pair's_order": {"agree": 2, "disagree": 0, "too_close_to_tell": 1}, "mean_difference": 0.21, "mean_absolute_difference_as_percent_of_the_mean_size": 36.2, "mean_absolute_difference_in_changes_between_members_as_percent_of_their_mean_size": 45.5}, "ωB97M-V on a cluster against r²SCAN+rVV10": {"on_each_member's_sign": {"agree": 2, "disagree": 0}, "on_each_pair's_order": {"agree": 1, "disagree": 0}, "mean_difference": 0.305, "mean_absolute_difference_as_percent_of_the_mean_size": 48.8, "mean_absolute_difference_in_changes_between_members_as_percent_of_their_mean_size": 9.1}}}, {"quantity": "the saddle's energy from the gas, in eV", "methods_and_checks": [{"for": ["Cl", "H"], "about": "Plane-wave PAW DFT on slabs in the DFT code, with no zero-point terms. A learned potential proposed the structures, r²SCAN+rVV10 converged them, and any other method is a single point on those. This sort of step missed our check against measurements. Against 3 measured activation energies of hydrides' and HCl's sticking on Si(001) and Ge(001), with zero-point terms added and the lowest of our mechanisms for each, r²SCAN+rVV10 was off by 0.33 eV on average (98% of their mean size), and too low in each. On the same structures the error was 0.26 eV (77%) in HSE06-D3(BJ), 0.21 eV (62%) in rev-vdW-DF2, 0.19 eV (57%) in RPBE. An apparent activation energy of sticking is only a rough measure of the saddle's energy from the gas. RPBE has no dispersion term, so can put a state that dispersion binds, as it does a large adsorbed molecule, far too high. The methods' agreement is therefore also counted without it. A value “on a cluster” is a hybrid's on the slab, corrected to the named method on a cluster that is cut from it, and so isn't independent of that hybrid's."}, {"for": ["none"], "about": "Plane-wave PAW DFT on slabs in the DFT code, with no zero-point terms. A learned potential proposed the structures, r²SCAN+rVV10 converged them, and any other method is a single point on those. This sort of step missed our check against measurements. Against 3 measured activation energies of hydrides' and HCl's sticking on Si(001) and Ge(001), with zero-point terms added and the lowest of our mechanisms for each, r²SCAN+rVV10 was off by 0.33 eV on average (98% of their mean size), and too low in each. On the same structures the error was 0.26 eV (77%) in HSE06-D3(BJ), 0.21 eV (62%) in rev-vdW-DF2, 0.19 eV (57%) in RPBE. An apparent activation energy of sticking is only a rough measure of the saddle's energy from the gas. RPBE has no dispersion term, so can put a state that dispersion binds, as it does a large adsorbed molecule, far too high. The methods' agreement is therefore also counted without it."}], "members": [{"member": "Cl", "r²SCAN+rVV10": 0.07, "HSE06-D3(BJ)": 0.01, "rev-vdW-DF2": 0.27, "RPBE": 0.91, "ωB97M-V on a cluster": 0.26}, {"member": "H", "r²SCAN+rVV10": 0.05, "HSE06-D3(BJ)": -0.03, "rev-vdW-DF2": 0.22, "RPBE": 0.73, "ωB97M-V on a cluster": 0.18}, {"member": "none", "r²SCAN+rVV10": 0.05, "HSE06-D3(BJ)": -0.01, "rev-vdW-DF2": 0.21, "RPBE": 0.73}], "agreement": {"margin": 0.03, "all methods but RPBE and ωB97M-V on a cluster": {"on_each_member's_sign": {"agree": 0, "disagree": 0, "too_close_to_tell": 3}, "on_each_pair's_order": {"agree": 0, "disagree": 0, "too_close_to_tell": 3}}, "all methods": {"on_each_member's_sign": {"agree": 0, "disagree": 0, "too_close_to_tell": 3}, "on_each_pair's_order": {"agree": 0, "disagree": 0, "too_close_to_tell": 3}}, "HSE06-D3(BJ) against r²SCAN+rVV10": {"on_each_member's_sign": {"agree": 0, "disagree": 0, "too_close_to_tell": 3}, "on_each_pair's_order": {"agree": 0, "disagree": 0, "too_close_to_tell": 3}, "mean_difference": -0.0667, "mean_absolute_difference_as_percent_of_the_mean_size": 117.6, "mean_absolute_difference_in_changes_between_members_as_percent_of_their_mean_size": null}, "rev-vdW-DF2 against r²SCAN+rVV10": {"on_each_member's_sign": {"agree": 3, "disagree": 0}, "on_each_pair's_order": {"agree": 0, "disagree": 0, "too_close_to_tell": 3}, "mean_difference": 0.177, "mean_absolute_difference_as_percent_of_the_mean_size": 311.8, "mean_absolute_difference_in_changes_between_members_as_percent_of_their_mean_size": null}, "RPBE against r²SCAN+rVV10": {"on_each_member's_sign": {"agree": 3, "disagree": 0}, "on_each_pair's_order": {"agree": 0, "disagree": 0, "too_close_to_tell": 3}, "mean_difference": 0.733, "mean_absolute_difference_as_percent_of_the_mean_size": 1294.1, "mean_absolute_difference_in_changes_between_members_as_percent_of_their_mean_size": null}, "ωB97M-V on a cluster against r²SCAN+rVV10": {"on_each_member's_sign": {"agree": 2, "disagree": 0}, "on_each_pair's_order": {"agree": 0, "disagree": 0, "too_close_to_tell": 1}, "mean_difference": 0.16, "mean_absolute_difference_as_percent_of_the_mean_size": 266.7, "mean_absolute_difference_in_changes_between_members_as_percent_of_their_mean_size": null}}}, {"quantity": "the adsorption energy, in eV", "methods_and_checks": [{"for": ["Cl", "H"], "about": "Plane-wave PAW DFT on slabs in the DFT code, with no zero-point terms. A learned potential proposed the structures, r²SCAN+rVV10 converged them, and any other method is a single point on those. This sort of step missed our check against measurements. Against 3 measured activation energies of hydrides' and HCl's sticking on Si(001) and Ge(001), with zero-point terms added and the lowest of our mechanisms for each, r²SCAN+rVV10 was off by 0.33 eV on average (98% of their mean size), and too low in each. On the same structures the error was 0.26 eV (77%) in HSE06-D3(BJ), 0.21 eV (62%) in rev-vdW-DF2, 0.19 eV (57%) in RPBE. An apparent activation energy of sticking is only a rough measure of the saddle's energy from the gas. RPBE has no dispersion term, so can put a state that dispersion binds, as it does a large adsorbed molecule, far too high. The methods' agreement is therefore also counted without it. A value “on a cluster” is a hybrid's on the slab, corrected to the named method on a cluster that is cut from it, and so isn't independent of that hybrid's."}, {"for": ["none"], "about": "Plane-wave PAW DFT on slabs in the DFT code, with no zero-point terms. A learned potential proposed the structures, r²SCAN+rVV10 converged them, and any other method is a single point on those. This sort of step missed our check against measurements. Against 3 measured activation energies of hydrides' and HCl's sticking on Si(001) and Ge(001), with zero-point terms added and the lowest of our mechanisms for each, r²SCAN+rVV10 was off by 0.33 eV on average (98% of their mean size), and too low in each. On the same structures the error was 0.26 eV (77%) in HSE06-D3(BJ), 0.21 eV (62%) in rev-vdW-DF2, 0.19 eV (57%) in RPBE. An apparent activation energy of sticking is only a rough measure of the saddle's energy from the gas. RPBE has no dispersion term, so can put a state that dispersion binds, as it does a large adsorbed molecule, far too high. The methods' agreement is therefore also counted without it."}], "members": [{"member": "Cl", "r²SCAN+rVV10": -0.72, "HSE06-D3(BJ)": -0.84, "rev-vdW-DF2": -0.67, "RPBE": 0.05, "ωB97M-V on a cluster": -0.85}, {"member": "H", "r²SCAN+rVV10": -0.41, "HSE06-D3(BJ)": -0.58, "rev-vdW-DF2": -0.4, "RPBE": 0.22, "ωB97M-V on a cluster": -0.57}, {"member": "none", "r²SCAN+rVV10": -0.44, "HSE06-D3(BJ)": -0.59, "rev-vdW-DF2": -0.4, "RPBE": 0.15}], "agreement": {"margin": 0.03, "all methods but RPBE and ωB97M-V on a cluster": {"on_each_member's_sign": {"agree": 3, "disagree": 0}, "on_each_pair's_order": {"agree": 2, "disagree": 0, "too_close_to_tell": 1}}, "all methods": {"on_each_member's_sign": {"agree": 0, "disagree": 3}, "on_each_pair's_order": {"agree": 2, "disagree": 0, "too_close_to_tell": 1}}, "HSE06-D3(BJ) against r²SCAN+rVV10": {"on_each_member's_sign": {"agree": 3, "disagree": 0}, "on_each_pair's_order": {"agree": 2, "disagree": 0, "too_close_to_tell": 1}, "mean_difference": -0.147, "mean_absolute_difference_as_percent_of_the_mean_size": 28.0, "mean_absolute_difference_in_changes_between_members_as_percent_of_their_mean_size": 16.1}, "rev-vdW-DF2 against r²SCAN+rVV10": {"on_each_member's_sign": {"agree": 3, "disagree": 0}, "on_each_pair's_order": {"agree": 2, "disagree": 0, "too_close_to_tell": 1}, "mean_difference": 0.0333, "mean_absolute_difference_as_percent_of_the_mean_size": 6.4, "mean_absolute_difference_in_changes_between_members_as_percent_of_their_mean_size": 12.9}, "RPBE against r²SCAN+rVV10": {"on_each_member's_sign": {"agree": 0, "disagree": 3}, "on_each_pair's_order": {"agree": 2, "disagree": 0, "too_close_to_tell": 1}, "mean_difference": 0.663, "mean_absolute_difference_as_percent_of_the_mean_size": 126.8, "mean_absolute_difference_in_changes_between_members_as_percent_of_their_mean_size": 58.1}, "ωB97M-V on a cluster against r²SCAN+rVV10": {"on_each_member's_sign": {"agree": 2, "disagree": 0}, "on_each_pair's_order": {"agree": 1, "disagree": 0}, "mean_difference": -0.145, "mean_absolute_difference_as_percent_of_the_mean_size": 25.7, "mean_absolute_difference_in_changes_between_members_as_percent_of_their_mean_size": 9.7}}}, {"quantity": "the reaction energy, in eV", "methods_and_checks": [{"for": ["Cl", "H"], "about": "Plane-wave PAW DFT on slabs in the DFT code, with no zero-point terms. A learned potential proposed the structures, r²SCAN+rVV10 converged them, and any other method is a single point on those. This sort of step missed our check against measurements. Against 3 measured activation energies of hydrides' and HCl's sticking on Si(001) and Ge(001), with zero-point terms added and the lowest of our mechanisms for each, r²SCAN+rVV10 was off by 0.33 eV on average (98% of their mean size), and too low in each. On the same structures the error was 0.26 eV (77%) in HSE06-D3(BJ), 0.21 eV (62%) in rev-vdW-DF2, 0.19 eV (57%) in RPBE. An apparent activation energy of sticking is only a rough measure of the saddle's energy from the gas. RPBE has no dispersion term, so can put a state that dispersion binds, as it does a large adsorbed molecule, far too high. The methods' agreement is therefore also counted without it. A value “on a cluster” is a hybrid's on the slab, corrected to the named method on a cluster that is cut from it, and so isn't independent of that hybrid's."}, {"for": ["none"], "about": "Plane-wave PAW DFT on slabs in the DFT code, with no zero-point terms. A learned potential proposed the structures, r²SCAN+rVV10 converged them, and any other method is a single point on those. This sort of step missed our check against measurements. Against 3 measured activation energies of hydrides' and HCl's sticking on Si(001) and Ge(001), with zero-point terms added and the lowest of our mechanisms for each, r²SCAN+rVV10 was off by 0.33 eV on average (98% of their mean size), and too low in each. On the same structures the error was 0.26 eV (77%) in HSE06-D3(BJ), 0.21 eV (62%) in rev-vdW-DF2, 0.19 eV (57%) in RPBE. An apparent activation energy of sticking is only a rough measure of the saddle's energy from the gas. RPBE has no dispersion term, so can put a state that dispersion binds, as it does a large adsorbed molecule, far too high. The methods' agreement is therefore also counted without it."}], "members": [{"member": "Cl", "r²SCAN+rVV10": -1.67, "HSE06-D3(BJ)": -1.78, "rev-vdW-DF2": -1.22, "RPBE": -0.48, "ωB97M-V on a cluster": -1.72}, {"member": "H", "r²SCAN+rVV10": -1.81, "HSE06-D3(BJ)": -1.95, "rev-vdW-DF2": -1.41, "RPBE": -0.87, "ωB97M-V on a cluster": -1.91}, {"member": "none", "note": "In RPBE another of its products lies lower.", "r²SCAN+rVV10": -1.76, "HSE06-D3(BJ)": -1.89, "rev-vdW-DF2": -1.39, "RPBE": -0.77}], "agreement": {"margin": 0.03, "all methods but RPBE and ωB97M-V on a cluster": {"on_each_member's_sign": {"agree": 3, "disagree": 0}, "on_each_pair's_order": {"agree": 2, "disagree": 0, "too_close_to_tell": 1}}, "all methods": {"on_each_member's_sign": {"agree": 3, "disagree": 0}, "on_each_pair's_order": {"agree": 2, "disagree": 0, "too_close_to_tell": 1}}, "HSE06-D3(BJ) against r²SCAN+rVV10": {"on_each_member's_sign": {"agree": 3, "disagree": 0}, "on_each_pair's_order": {"agree": 3, "disagree": 0}, "mean_difference": -0.127, "mean_absolute_difference_as_percent_of_the_mean_size": 7.3, "mean_absolute_difference_in_changes_between_members_as_percent_of_their_mean_size": 21.4}, "rev-vdW-DF2 against r²SCAN+rVV10": {"on_each_member's_sign": {"agree": 3, "disagree": 0}, "on_each_pair's_order": {"agree": 2, "disagree": 0, "too_close_to_tell": 1}, "mean_difference": 0.407, "mean_absolute_difference_as_percent_of_the_mean_size": 23.3, "mean_absolute_difference_in_changes_between_members_as_percent_of_their_mean_size": 57.1}, "RPBE against r²SCAN+rVV10": {"on_each_member's_sign": {"agree": 3, "disagree": 0}, "on_each_pair's_order": {"agree": 3, "disagree": 0}, "mean_difference": 1.04, "mean_absolute_difference_as_percent_of_the_mean_size": 59.5, "mean_absolute_difference_in_changes_between_members_as_percent_of_their_mean_size": 178.6}, "ωB97M-V on a cluster against r²SCAN+rVV10": {"on_each_member's_sign": {"agree": 2, "disagree": 0}, "on_each_pair's_order": {"agree": 1, "disagree": 0}, "mean_difference": -0.075, "mean_absolute_difference_as_percent_of_the_mean_size": 4.3, "mean_absolute_difference_in_changes_between_members_as_percent_of_their_mean_size": 35.7}}}]}